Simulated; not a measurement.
{"formula": "Cu2GaAlSe2S2", "space_group": "C2", "property": "point defect", "of": {"defect": "Si on Ga's site"}, "method": {"name": "DD-RSH-CAM supercell at one k-point, with the atoms held where r²SCAN left them after a search in PBEsol, and corrected for its size", "program": "VASP 6.6.1, with our DFT code for the band gap and the permittivities, and pydefect 0.10.1 for the correction", "known_error": "Seventeen donors' levels were 0.19 eV from measured ones on average, but the six deeper than 0.1 eV were 0.4 off and the worst 1.7."}, "notes": ["Charges from +1 to −1 were calculated, in a supercell of 48 atoms whose images lie 10.2 Å apart. There, at one mean-value k-point, away from Γ, VASP relaxed ten defect structures with PBEsol, and then, with r²SCAN, the best at each charge that the defect held. A relaxation stops, often at its first step in the second functional, once it is predicted to gain under 4 meV more in the first or 8 meV in the second, and that gain is counted. One that runs out of steps may have up to 50 meV left. The size correction (after Kumagai and Oba) uses a static permittivity of 9.2 to 9.9 by axis.", "Only the nearest neighbours are listed, so longer bonds may be left out.", "The remaining notes are on the crystal's structure and ground state.", "r²SCAN puts Cu's and Ag's filled d levels too high, so such a compound's gap is typically 0.6 to 1.1 eV too narrow, and can close."], "values": {"host_band_gap_eV": 2.83, "stable_charges": [1, -1], "transition_levels": [{"charges": "+1/-1", "above_valence_band_eV": 2.47, "below_conduction_band_eV": 0.35}]}, "structure": {"cell": {"a": 7.705, "b": 10.788, "c": 5.462, "beta": 135.1}, "sites": [["Cu", "2a", 0, 0, 0], ["Cu", "2b", 0, 0.2795, 0.5], ["Ga", "2a", 0, 0.5131, 0], ["Al", "2b", 0, 0.7711, 0.5], ["Se", "4c", 0.2442, 0.1417, 0.9971], ["S", "4c", 0.249, 0.8897, 0.5072]], "relaxed_in": "r²SCAN", "starting_structure": "a calculated one from the Materials Project"}, "ground_state": {"method": "r²SCAN", "program": "our DFT code", "energy_above_hull_meV_per_atom": 30, "magnetic_order": "none"}, "notes_on_the_results": {"notes": ["VASP then ran DD-RSH-CAM on three of the defect's structures and on the perfect cell, with the atoms held. Those are the states that were stable in r²SCAN or might become so, and the hybrid hasn't tested any other charge. The valence-band top is the perfect cell's highest level, moved by r²SCAN's step from its k-point to the true top, and the gap of 2.8 eV is DD-RSH-CAM's by our DFT code. DD-RSH-CAM's share of exact exchange falls from 100% at short range to 14% at long range, which is the inverse of the crystal's electronic permittivity, and is half way between at 0.4 Å. In our tests DD-RSH-CAM gives Cu₂O its measured gap, but makes those of CuCl, CuBr and CuI 0.5 to 0.8 eV too wide.", "As the Fermi level rises through the gap, the defect's charge goes from +1 to −1. (+1/−1) lies 2.47 eV above the valence-band top and 0.35 eV below the conduction-band bottom. It takes more than one electron at once (negative U), and there the charge 0 lies 0.10 eV higher.", "Counting from the valence-band top, the study from r²SCAN's energies, in HSE06's gap of 2.2 eV, has (+1/−1) at 1.92 eV. That puts (+1/−1) 0.25 eV below HSE06's conduction-band bottom.", "At a charge of +1, it has 2 S at 2.18 Å and 2 Se at 2.31 Å, where Ga had 2 S at 2.32 Å and 2 Se at 2.40 Å. At a charge of −1, it has 2 S at 2.29 to 2.36 Å, 1 Se at 2.42 Å, 2 Cu at 2.59 to 2.73 Å and 1 Al at 2.72 Å, where Ga had 2 S at 2.32 Å and 2 Se at 2.40 Å (of which 1 Se is now 3.67 Å away), and lies 1.4 Å off the site."]}, "run_times": {"this_property": ["Our DFT code, r²SCAN DFPT permittivity and Born charges with their ground state (8 atoms, 128 k-points, further k-points of its own for the field's response): 56 s on 16 vCPUs (AMD EPYC).", "Our DFT code, RPA@r²SCAN dielectric matrix at one q-point with its ground state (8 atoms, 4 k-points, 668 empty bands, 150 eV screening cutoff): 21 s on 16 vCPUs (AMD EPYC).", "Our DFT code, DD-RSH-CAM single point (8 atoms, 112 k-points): 2.1 min on 16 vCPUs (AMD EPYC).", "Our DFT code, DD-RSH-CAM's screened stand-in single point with band energies (8 atoms, 112 k-points, bands at 3 k-points): 1.8 min on 16 vCPUs (AMD EPYC).", "Our DFT code, r²SCAN single point (8 atoms, 75 k-points): 11 s on 4 vCPUs (Intel Xeon 6975P-C).", "Our DFT code, HSE06 single point with band energies (8 atoms, 112 k-points, bands at 3 k-points): 2.0 min on 16 vCPUs (AMD EPYC).", "Our DFT code, r²SCAN single point with band energies (8 atoms, 128 k-points, bands at 4 k-points): 14 s on 4 vCPUs (AMD EPYC).", "Our DFT code, r²SCAN DFPT Γ-point phonons, permittivity and Born charges with their ground state (8 atoms, 128 k-points, further k-points of its own for the field's response): 93 s on 16 vCPUs (AMD EPYC).", "pydefect, finite-size charge corrections, 14 runs: 2 to 3 s each on 4 vCPUs (AMD EPYC), summing to 36 s.", "Its runs, timed or not, include those on the perfect crystal, and the semilocal search for the defect's structures."]}}